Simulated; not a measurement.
{"formula": "SrSnWO6", "space_group": "P-31c", "property": "infrared spectrum", "method": {"name": "r²SCAN, from the harmonic vibrations at Γ and the Born charges", "program": "dft", "known_error": "In our tests of r²SCAN on 200 measured infrared and Raman lines of 41 crystals, half of the frequencies were within 1.6% and nine in ten within 7%, soft ones worst, but no intensity was compared with a measurement."}, "notes": ["By symmetry, the optical modes are 3A1g + 8Eg, seen in Raman spectra alone; 5A2u + 9Eu, seen in infrared spectra alone; and 4A1u + 5A2g, seen in neither.", "Only a few kinds of bond are examined in naming a mode's motion, so it may also stretch others.", "The lines are at their harmonic, transverse frequencies. Stability away from Γ wasn't calculated. Intensities are areas, averaged over directions and for a mole of the formula as it's written. A relative one has the largest as 100, and is null where symmetry forbids the line. Brackets give the direction of the field that is absorbed. Only the main shares of the kinetic energy are given.", "The values leave out spin–orbit coupling.", "The remaining notes are on the crystal's structure and ground state.", "In a wide-gap oxide of Ti, V, Nb, Ta, Mo or W, the gap in r²SCAN is typically 0 to 15% below the measured edge of absorption, by our tests."], "values": {"infrared_active_lines": 14, "strongest_line_cm-1": 473, "its_intensity_km_per_mol": 3467, "total_intensity_km_per_mol": 8446, "highest_polar_longitudinal_frequency_cm-1": 715, "lines": [{"frequency_cm-1": 58, "symmetry": "Eg", "relative_intensity": null, "raman_active": true, "kinetic_energy": "W 47%, Sn 30%, O 23%"}, {"frequency_cm-1": 75, "symmetry": "A2g", "relative_intensity": null, "raman_active": false, "kinetic_energy": "W 85%"}, {"frequency_cm-1": 82, "symmetry": "A2u (∥ c)", "relative_intensity": 1, "raman_active": false, "kinetic_energy": "Sn 58%, W 37%"}, {"frequency_cm-1": 91, "symmetry": "A2g", "relative_intensity": null, "raman_active": false, "kinetic_energy": "Sn 87%"}, {"frequency_cm-1": 104, "symmetry": "Eu (⊥ c)", "relative_intensity": 1, "raman_active": false, "kinetic_energy": "Sr 97%"}, {"frequency_cm-1": 120, "symmetry": "Eu (⊥ c)", "relative_intensity": 6, "raman_active": false, "kinetic_energy": "Sr 81%"}, {"frequency_cm-1": 124, "symmetry": "A2u (∥ c)", "relative_intensity": 5, "raman_active": false, "kinetic_energy": "Sr 67%, O 26%"}, {"frequency_cm-1": 168, "symmetry": "Eu (⊥ c)", "relative_intensity": 0, "raman_active": false, "kinetic_energy": "O 93%"}, {"frequency_cm-1": 175, "symmetry": "A1u", "relative_intensity": null, "raman_active": false, "kinetic_energy": "Sr 99%"}, {"frequency_cm-1": 192, "symmetry": "Eg", "relative_intensity": null, "raman_active": true, "kinetic_energy": "O 89%"}, {"frequency_cm-1": 237, "symmetry": "A2u (∥ c)", "relative_intensity": 0, "raman_active": false, "kinetic_energy": "O 75%"}, {"frequency_cm-1": 250, "symmetry": "Eu (⊥ c)", "relative_intensity": 27, "raman_active": false, "kinetic_energy": "W 43%, O 41%"}, {"frequency_cm-1": 251, "symmetry": "A2g", "relative_intensity": null, "raman_active": false, "kinetic_energy": "O 94%"}, {"frequency_cm-1": 253, "symmetry": "Eg", "relative_intensity": null, "raman_active": true, "kinetic_energy": "W 42%, O 39%, Sn 19%"}, {"frequency_cm-1": 271, "symmetry": "A1u", "relative_intensity": null, "raman_active": false, "kinetic_energy": "O 99%"}, {"frequency_cm-1": 271, "symmetry": "Eu (⊥ c)", "relative_intensity": 43, "raman_active": false, "kinetic_energy": "O 53%, Sn 44%"}, {"frequency_cm-1": 278, "symmetry": "Eg", "relative_intensity": null, "raman_active": true, "kinetic_energy": "O 62%, Sn 37%"}, {"frequency_cm-1": 293, "symmetry": "A1g", "relative_intensity": null, "raman_active": true, "kinetic_energy": "O 100%"}, {"frequency_cm-1": 446, "symmetry": "Eu (⊥ c)", "relative_intensity": 11, "raman_active": false, "kinetic_energy": "O 96%", "motion": "stretches Sn–O"}, {"frequency_cm-1": 450, "symmetry": "Eg", "relative_intensity": null, "raman_active": true, "kinetic_energy": "O 98%", "motion": "stretches Sn–O"}, {"frequency_cm-1": 473, "symmetry": "Eu (⊥ c)", "relative_intensity": 100, "raman_active": false, "kinetic_energy": "O 95%", "motion": "stretches W–O"}, {"frequency_cm-1": 489, "symmetry": "Eg", "relative_intensity": null, "raman_active": true, "kinetic_energy": "O 94%", "motion": "stretches W–O and Sn–O"}, {"frequency_cm-1": 508, "symmetry": "A2u (∥ c)", "relative_intensity": 17, "raman_active": false, "kinetic_energy": "O 82%", "motion": "stretches Sn–O"}, {"frequency_cm-1": 530, "symmetry": "A2g", "relative_intensity": null, "raman_active": false, "kinetic_energy": "O 93%", "motion": "stretches Sn–O"}, {"frequency_cm-1": 559, "symmetry": "Eu (⊥ c)", "relative_intensity": 7, "raman_active": false, "kinetic_energy": "O 99%", "motion": "stretches W–O"}, {"frequency_cm-1": 568, "symmetry": "Eg", "relative_intensity": null, "raman_active": true, "kinetic_energy": "O 100%", "motion": "stretches W–O"}, {"frequency_cm-1": 579, "symmetry": "A2u (∥ c)", "relative_intensity": 20, "raman_active": false, "kinetic_energy": "O 93%", "motion": "stretches W–O"}, {"frequency_cm-1": 619, "symmetry": "Eu (⊥ c)", "relative_intensity": 5, "raman_active": false, "kinetic_energy": "O 95%"}, {"frequency_cm-1": 621, "symmetry": "A1g", "relative_intensity": null, "raman_active": true, "kinetic_energy": "O 100%", "motion": "stretches Sn–O"}, {"frequency_cm-1": 622, "symmetry": "A1u", "relative_intensity": null, "raman_active": false, "kinetic_energy": "O 99%", "motion": "stretches Sn–O"}, {"frequency_cm-1": 629, "symmetry": "Eg", "relative_intensity": null, "raman_active": true, "kinetic_energy": "O 95%"}, {"frequency_cm-1": 690, "symmetry": "A2g", "relative_intensity": null, "raman_active": false, "kinetic_energy": "O 86%", "motion": "stretches W–O"}, {"frequency_cm-1": 781, "symmetry": "A1g", "relative_intensity": null, "raman_active": true, "kinetic_energy": "O 100%", "motion": "stretches W–O"}, {"frequency_cm-1": 782, "symmetry": "A1u", "relative_intensity": null, "raman_active": false, "kinetic_energy": "O 100%", "motion": "stretches W–O"}]}, "structure": {"cell": {"a": 5.341, "c": 10.559}, "sites": [["Sr", "2b", 0, 0, 0], ["Sn", "2c", "1/3", "2/3", 0.25], ["W", "2d", "2/3", "1/3", 0.25], ["O", "12i", 0.0185, 0.3915, 0.6463]], "relaxed_in": "r²SCAN", "starting_structure": "a calculated one from the Alexandria database"}, "ground_state": {"method": "r²SCAN", "program": "dft", "energy_above_hull_meV_per_atom": 128, "magnetic_order": "none"}, "notes_on_the_results": {"notes": ["The Born charges, as means over directions and each element's atoms, are 2.77 for Sr, 3.97 for Sn, 6.71 for W and −2.24 for O. A line's dipole needn't follow from the mean Born charges, since their principal values run from 1.87 to 5.02 for Sn, from 4.83 to 7.65 for W and from −3.84 to −1.11 for O."]}, "run_times": {"this_property": ["r²SCAN DFPT Γ-point phonons, permittivity and Born charges with their ground state (18 atoms, 48 k-points, further k-points of its own for the field's response): 36 s on 16 vCPUs (Intel Xeon)."]}}